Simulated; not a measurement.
{"formula": "KH4C2PO6", "space_group": "P2_1", "property": "orbital make-up of the electronic states", "method": {"name": "r²SCAN, with Löwdin's projections of the states", "program": "our DFT code", "known_error": "In our tests on 61 crystals, our DFT code and VASP agreed within 0.05 eV on a centre and 1 point on a share nine times in ten, but another choice of orbitals often changes a share by 10 to 60% of itself, and typically moves a centre by 0.1 eV, or by 0.3 for an early metal's d and 0.7 for a metal's p."}, "notes": ["Our DFT code projects the states on free atoms' orbitals, made orthogonal by Löwdin's method, and our own script averages over energy, so counts and shares are approximate.", "A shell's centre is the mean energy of the middle 80% of its filled states, over all its element's atoms, and its marks are the means around their 10% and 90% points. Its count includes its share of the bonds, so a formally empty shell has one too.", "What a shell has below the lowest energy that is counted, as in the 2s bands of N, O and F, is left out, so its count can be short.", "Energies are from the valence-band top, and states are counted down to −12 eV, or −17 for K 3p. A shell may have gaps between its marks, so its centre is a mean and needn't be a level. Weight in a distant band can pull a mark far out, and the centre too.", "The shares of the highest filled and the lowest empty state are means over any states that are degenerate with them. Those within 0.3 eV can differ, since a flatter band nearby can outweigh that state.", "The rest of the states lies in shells that aren't named, such as most elements' outer s, or in no orbital, as between the atoms. Most metals' empty p shells aren't projected on, so their neighbours' counts and shares take in part of that weight.", "The remaining notes are on the crystal's structure and ground state.", "The gap in r²SCAN is typically 20 to 30% too narrow, by our tests."], "structure": {"cell": {"a": 7.89, "b": 4.591, "c": 8.589, "beta": 100.09}, "sites": [["K", "2a", 0.2136, 0, 0.0305], ["H", "2a", 0.0492, 0.3714, 0.7137], ["H", "2a", 0.2142, 0.2611, 0.4991], ["H", "2a", 0.3813, 0.3989, 0.4077], ["H", "2a", 0.4781, 0.1029, 0.792], ["C", "2a", 0.1343, 0.5863, 0.33], ["C", "2a", 0.2691, 0.4602, 0.4583], ["P", "2a", 0.3692, 0.5536, 0.7617], ["O", "2a", 0.0579, 0.8196, 0.3699], ["O", "2a", 0.1012, 0.4705, 0.199], ["O", "2a", 0.2129, 0.4367, 0.8205], ["O", "2a", 0.318, 0.6643, 0.583], ["O", "2a", 0.4549, 0.8095, 0.8524], ["O", "2a", 0.4941, 0.8078, 0.2454]], "relaxed_in": "r²SCAN", "starting_structure": "a measured one from the Crystallography Open Database"}, "values": {"filled_shells": {"K 3p": {"electrons_per_atom": 6.0, "centre_eV": -10.77, "lower_mark_eV": -10.8, "upper_mark_eV": -10.7}, "H 1s": {"electrons_per_atom": 0.5, "centre_eV": -5.58, "lower_mark_eV": -9.1, "upper_mark_eV": -1.3}, "C 2p": {"electrons_per_atom": 2.2, "centre_eV": -5.1, "lower_mark_eV": -7.8, "upper_mark_eV": -1.7}, "P 3p": {"electrons_per_atom": 1.1, "centre_eV": -4.85, "lower_mark_eV": -7.7, "upper_mark_eV": -1.9}, "O 2p": {"electrons_per_atom": 4.8, "centre_eV": -2.74, "lower_mark_eV": -7.2, "upper_mark_eV": -0.3}}, "shares_within_0.3_eV_of_the_valence_band_top_percent": {"O 2p": 91, "C 2p": 5, "H 1s": 2, "the rest": 2}, "shares_within_0.3_eV_of_the_conduction_band_bottom_percent": {"C 2p": 51, "O 2p": 33, "H 1s": 8, "the rest": 8}, "shares_of_the_highest_filled_state_percent": {"O 2p": 90, "C 2p": 6, "H 1s": 2, "the rest": 2}, "shares_of_the_lowest_empty_state_percent": {"C 2p": 48, "O 2p": 29, "H 1s": 9, "the rest": 14}}, "ground_state": {"method": "r²SCAN", "program": "our DFT code", "energy_above_hull_meV_per_atom": 101, "magnetic_order": "none"}, "notes_on_the_results": {"notes": ["The highest energy at which K 3p holds most of the states is −10.70 eV, and the next band begins 1.25 eV above that."]}, "run_times": {"this_property": ["Our DFT code, r²SCAN single point with density of states (28 atoms, 72 k-points, 588-point k-mesh for the density of states): 71 s on 16 vCPUs (AMD EPYC)."]}}